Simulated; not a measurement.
{"material": "LaSi₂ on In₂AsP(001)", "family": "semiconductors under one contact", "design": {"semiconductor": "In2AsP", "face": "(001)", "contact": "LaSi2"}, "name": "LaSi₂ on In₂AsP(001)", "semiconductor": "In2AsP", "semiconductor_face": "(001)", "contact": "LaSi2", "contact_structure": "ThSi₂ type", "contact_space_group": "I4_1/amd", "spin": "none, so any magnetic order is left out", "terminating_element": null, "segregated_element": null, "method": "Periodic cells of alternating semiconductor and contact, each with two interfaces and its own orientation of the contact, which takes the strain. The learned potential PET-MAD chose each cell's endings and arrangement. Our DFT code then relaxed all but the semiconductor's middle in r²SCAN (PAW, 480 eV). A barrier joins r²SCAN's Fermi level to the bulk's HSE06 band edges through the electrostatic potential in that middle, with spin–orbit coupling in the valence edge. It and the interface energy are means of the cell's two interfaces. The interface energy is against the bulk semiconductor and the strained contact, whose strain energy is the learned potential's, at the chemical potentials given, which are in the middle of any range that is left free, and against the pure element for any added atoms. That with no reservoir has each cell at the potentials that favour it least, of those that the two crystals allow with the difference between the two mixed elements held as given. A relaxation has settled once its forces are under 0.12 eV/Å and the next step promises under 0.03 eV, or once they are under 0.35 eV/Å and two steps have gained under 0.03 eV.", "check_against_measurements": {"summary": "The calculated electron barriers were compared with 84 published values, for cleanly laid metals and a few silicides on 16 semiconductors, and their difference between two semiconductors under one contact was 0.42 eV off (root mean square), or 0.38 eV without two partly finished cases. Diamond, SiC, GaN and ZnO were then set aside, as their barriers had been 0.6 to 1.2 eV off in separate checks of changing the contact, and on the other eleven it was 0.30 eV off, against 0.58 eV for predicting none, with barriers that were 0.16 eV too low on average, and nearly 0.4 eV on ZnS, ZnTe and CdTe. The difference between two contacts on one III–V crystal was worse than predicting none, and so was that between two nitrides or other such compounds on Si or Ge. On Ge, counting a later comparison, six of the seven contacts that were calculated under 0.35 eV measure 0.49 to 0.60. The ordered alloys, InAs, GaSb, AlSb, AlP, BP, BAs, BeTe, CdSe, the polar faces of CdS, compound contacts on any of these but Si and Ge, hole barriers, interface energies and the effect of changing the face are unchecked.", "properties": {"electron barrier": {"bar": "missed, with an error in a change of 0.42 eV, against a bar of 0.40 and 1.50 for predicting no change, once two partly finished cases are counted", "least_change_taken_as_resolved": "0.45 eV"}}, "failed": {"a barrier's change between two contacts on one III–V crystal": "an error in a change of 0.22 eV, against a bar of 0.40 and 0.17 for predicting no change", "a barrier's change between two nitrides or other such compounds on Si or Ge": "an error in a change of 0.36 eV, against a bar of 0.40 and 0.26 for predicting no change"}}, "notes": ["arsenic's chemical potential is against its layers as r²SCAN relaxed them, which lie much further apart than in grey arsenic", "every interface is clean and at 0 K; the search lets the outer 3 to 4 Å of each crystal mix, which for a reactive metal can take up most or all of the contact, as that may be only 11 Å thick", "the search is short and can miss the lowest arrangement, and the barriers have no image lowering or band bending", "the k-mesh is shifted to leave out the zone's centre, so states at a band's very edge aren't sampled; a negative barrier means that the Fermi level lies in the band, and its size is rough", "VASP supplied the band edges' small steps from the k-mesh to the true extrema, and the spin–orbit shift", "the two mixed elements' chemical potentials differ as the energies of formation of InAs and InP do, or as nearly as the contact allows", "In₂AsP is an ordered crystal, which stands for the alloy with equal parts"], "caution": "Some of these results are doubtful; see the notes after them.", "electron_barrier_eV": -0.43, "hole_barrier_eV": 1.18, "hse06_band_gap_eV": 0.75, "interface_energy_J_per_m2": -0.58, "interface_energy_with_no_reservoir_J_per_m2": 0.54, "values_are": "means over the cells", "cells_without_a_result": 0, "barrier_standard_error_eV": 0.11, "barrier_standard_error_is": "from these cells' scatter", "chemical_potentials_against_the_elements_eV": {"In": -0.37, "As": -0.39, "P": -0.37, "La": -1.06, "Si": -0.53}, "cells": [{"contact_face": "(001)", "contact_strains_percent": [-2.9, -2.9], "area_angstrom2": 36.1, "formula": "As11In18La12P10Si15", "electron_barrier_eV": -0.53, "hole_barrier_eV": 1.28, "interface_energy_J_per_m2": -0.69, "rough_electron_barriers_at_the_semiconductors_upper_and_lower_faces_from_the_field_in_its_middle_eV": [-0.73, -0.34], "k_mesh": [4, 4, 1], "largest_force_eV_per_angstrom": 0.093, "relaxation_settled": true, "thickest_mixed_layer_angstrom": 2.6, "contact_atoms": 27, "contact_atoms_over_3.6_angstrom_from_the_semiconductors": 19, "structure_from_the_learned_potential": {"lattice_angstrom": [[4.247, 4.248, 0.0], [-4.247, 4.248, 0.0], [-0.187, 2.143, 46.298]], "species": ["Si", "Si", "Si", "La", "La", "P", "P", "In", "La", "In", "As", "As", "In", "In", "P", "P", "In", "In", "As", "As", "In", "In", "P", "P", "In", "In", "As", "As", "In", "In", "P", "P", "In", "In", "As", "As", "In", "In", "P", "P", "In", "In", "La", "As", "As", "As", "La", "La", "Si", "Si", "Si", "Si", "La", "La", "Si", "Si", "Si", "Si", "La", "La", "Si", "Si", "Si", "Si", "La", "La"], "cartesian_positions_angstrom": [[2.357, 4.747, -17.96], [-1.976, 4.813, -17.955], [-1.933, 2.652, -16.939], [0.192, 4.812, -15.7], [0.235, 0.549, -15.433], [-1.948, 2.633, -14.718], [2.556, 2.61, -14.54], [0.619, 3.391, -12.937], [-0.126, 6.338, -12.014], [-0.016, 1.045, -11.681], [-2.015, 4.198, -10.677], [2.053, 4.24, -10.588], [2.087, 2.048, -8.954], [2.148, 6.408, -8.936], [0.0, 6.372, -7.501], [0.0, 2.124, -7.501], [0.0, 0.0, -6.048], [0.0, 4.248, -6.048], [2.124, 4.248, -4.501], [-2.124, 4.248, -4.501], [2.124, 2.124, -2.952], [2.124, 6.372, -2.952], [0.0, 6.372, -1.5], [0.0, 2.124, -1.5], [0.0, 0.0, -0.047], [0.0, 4.248, -0.047], [2.124, 4.248, 1.5], [-2.124, 4.248, 1.5], [2.124, 2.124, 3.048], [2.124, 6.372, 3.048], [0.0, 6.372, 4.501], [0.0, 2.124, 4.501], [0.0, 0.0, 5.954], [0.0, 4.248, 5.954], [2.124, 4.248, 7.501], [-2.124, 4.248, 7.501], [2.118, 2.093, 9.068], [2.12, 6.394, 8.981], [0.086, 6.242, 10.543], [-0.094, 1.99, 10.544], [0.618, 4.024, 11.928], [3.61, 4.018, 11.935], [-2.128, 2.352, 13.09], [-0.818, 4.782, 14.179], [-3.444, 4.78, 14.187], [2.118, 4.717, 15.536], [0.018, 2.654, 16.529], [-0.022, 6.903, 16.529], [-2.128, 4.779, 17.666], [2.118, 4.814, 17.88], [-0.06, 4.792, 18.926], [0.051, 0.543, 18.928], [-2.124, 2.686, 20.116], [2.123, 2.657, 20.117], [0.025, 4.792, 21.29], [-0.03, 0.544, 21.292], [0.001, 6.917, 22.452], [0.002, 2.67, 22.454], [-2.127, 4.798, 23.614], [2.121, 4.797, 23.633], [-0.003, 6.919, 24.814], [-0.002, 2.675, 24.814], [2.116, 2.624, 25.982], [-2.12, 2.731, 25.978], [-0.045, 0.552, 27.118], [0.049, 4.805, 27.13]]}, "structure_relaxed_in_r2scan": {"lattice_angstrom": [[4.247, 4.248, 0.0], [-4.247, 4.248, 0.0], [-0.171, 2.15, 46.25]], "species": ["Si", "Si", "Si", "La", "La", "P", "P", "In", "La", "In", "As", "As", "In", "In", "P", "P", "In", "In", "As", "As", "In", "In", "P", "P", "In", "In", "As", "As", "In", "In", "P", "P", "In", "In", "As", "As", "In", "In", "P", "P", "In", "In", "La", "As", "As", "As", "La", "La", "Si", "Si", "Si", "Si", "La", "La", "Si", "Si", "Si", "Si", "La", "La", "Si", "Si", "Si", "Si", "La", "La"], "cartesian_positions_angstrom": [[2.332, 4.68, -17.961], [-1.991, 4.837, -17.958], [-1.945, 2.634, -16.881], [0.18, 4.769, -15.701], [0.216, 0.55, -15.425], [-1.97, 2.609, -14.659], [2.51, 2.597, -14.558], [0.59, 3.351, -12.899], [-0.068, 6.358, -12.072], [-0.044, 1.039, -11.617], [-1.973, 4.217, -10.684], [1.992, 4.252, -10.568], [2.092, 2.056, -8.979], [2.158, 6.424, -8.965], [0.0, 6.372, -7.501], [0.0, 2.124, -7.501], [0.0, 0.0, -6.048], [0.0, 4.248, -6.048], [2.124, 4.248, -4.501], [-2.124, 4.248, -4.501], [2.124, 2.124, -2.952], [2.124, 6.372, -2.952], [0.0, 6.372, -1.5], [0.0, 2.124, -1.5], [0.0, 0.0, -0.047], [0.0, 4.248, -0.047], [2.124, 4.248, 1.5], [-2.124, 4.248, 1.5], [2.124, 2.124, 3.048], [2.124, 6.372, 3.048], [0.0, 6.372, 4.501], [0.0, 2.124, 4.501], [0.0, 0.0, 5.954], [0.0, 4.248, 5.954], [2.124, 4.248, 7.501], [-2.124, 4.248, 7.501], [2.12, 2.095, 9.083], [2.121, 6.403, 9.014], [0.061, 6.241, 10.537], [-0.069, 1.991, 10.54], [0.631, 4.024, 11.909], [3.607, 4.02, 11.913], [-2.125, 2.339, 13.139], [-0.79, 4.818, 14.131], [-3.464, 4.818, 14.132], [2.124, 4.736, 15.559], [0.018, 2.634, 16.498], [-0.019, 6.885, 16.496], [-2.129, 4.753, 17.689], [2.123, 4.8, 17.871], [-0.064, 4.792, 18.923], [0.059, 0.543, 18.923], [-2.128, 2.683, 20.148], [2.122, 2.637, 20.134], [0.026, 4.79, 21.239], [-0.033, 0.541, 21.24], [-0.004, 6.91, 22.499], [-0.001, 2.666, 22.504], [-2.128, 4.79, 23.592], [2.124, 4.791, 23.636], [-0.008, 6.922, 24.808], [-0.006, 2.673, 24.808], [2.114, 2.623, 25.97], [-2.127, 2.724, 25.965], [-0.019, 0.54, 27.137], [0.012, 4.795, 27.125]]}}, {"contact_face": "(001)", "contact_strains_percent": [-2.9, -2.9], "area_angstrom2": 90.2, "formula": "As26In45La33P24Si50", "electron_barrier_eV": -0.32, "hole_barrier_eV": 1.07, "interface_energy_J_per_m2": -0.47, "k_mesh": [4, 4, 1], "largest_force_eV_per_angstrom": 0.062, "relaxation_settled": true, "thickest_mixed_layer_angstrom": 2.8, "contact_atoms": 83, "contact_atoms_over_3.6_angstrom_from_the_semiconductors": 60, "structure_from_the_learned_potential": {"lattice_angstrom": [[-8.495, 4.248, 0.0], [-4.247, -8.496, 0.0], [3.623, -1.696, 48.763]], "species": ["Si", "Si", "Si", "Si", "Si", "Si", "Si", "Si", "Si", "Si", "La", "La", "La", "La", "La", "P", "P", "P", "P", "As", "In", "In", "In", "In", "In", "La", "As", "As", "As", "As", "As", "In", "In", "In", "In", "In", "P", "P", "P", "P", "P", "In", "In", "In", "In", "In", "As", "As", "As", "As", "As", "In", "In", "In", "In", "In", "P", "P", "P", "P", "P", "In", "In", "In", "In", "In", "As", "As", "As", "As", "As", "In", "In", "In", "In", "In", "P", "P", "P", "P", "P", "In", "In", "In", "In", "In", "As", "As", "As", "As", "As", "In", "In", "In", "In", "In", "P", "P", "P", "P", "P", "La", "In", "In", "In", "In", "La", "In", "As", "As", "As", "As", "As", "La", "La", "La", "La", "La", "Si", "Si", "Si", "Si", "Si", "Si", "Si", "Si", "Si", "Si", "La", "La", "La", "La", "La", "Si", "Si", "Si", "Si", "Si", "Si", "Si", "Si", "Si", "Si", "La", "La", "La", "La", "La", "Si", "Si", "Si", "Si", "Si", "Si", "Si", "Si", "Si", "Si", "La", "La", "La", "La", "La", "Si", "Si", "Si", "Si", "Si", "Si", "Si", "Si", "Si", "Si", "La", "La", "La", "La", "La"], "cartesian_positions_angstrom": [[-9.596, -3.751, -17.762], [-3.664, -4.595, -17.71], [-6.204, -1.196, -17.696], [-2.799, 1.346, -17.696], [-8.763, 2.19, -17.678], [-10.884, -2.071, -16.715], [-8.335, -5.425, -16.655], [-4.93, -2.896, -16.584], [-7.554, 0.439, -16.595], [-1.495, -0.351, -16.53], [-4.531, 0.133, -15.34], [-7.026, 3.468, -15.315], [-1.962, -3.394, -15.3], [-5.347, -5.895, -15.302], [-7.925, -2.473, -15.27], [-10.865, -2.088, -14.523], [-8.302, -5.399, -14.378], [-7.426, 0.578, -14.363], [-4.953, -2.955, -14.339], [-1.649, -0.514, -14.134], [-4.276, -5.185, -12.136], [-8.357, -0.816, -12.156], [-4.288, 1.402, -12.071], [-8.412, -3.83, -12.042], [-4.394, -8.024, -12.005], [-4.186, -1.928, -11.721], [-10.588, 0.031, -10.77], [-10.643, -4.274, -10.632], [-6.333, -0.046, -10.571], [-6.249, -4.155, -10.514], [-2.242, 0.025, -10.463], [-6.376, 2.11, -8.978], [-10.633, -2.108, -9.012], [-6.369, -6.306, -8.907], [-6.398, -2.073, -8.865], [-2.08, -2.137, -8.914], [-8.495, -6.372, -7.501], [-8.495, -2.124, -7.501], [-4.247, -6.372, -7.501], [-4.247, -2.124, -7.501], [-8.495, 2.124, -7.501], [-8.495, -4.248, -6.048], [-8.495, 0.0, -6.048], [-4.247, -4.248, -6.048], [-4.247, 0.0, -6.048], [0.0, 0.0, -6.048], [-10.618, -4.248, -4.501], [-10.618, 0.0, -4.501], [-6.371, -4.248, -4.501], [-6.371, 0.0, -4.501], [-2.124, 0.0, -4.501], [-6.371, 2.124, -2.952], [-10.618, -2.124, -2.952], [-6.371, -6.372, -2.952], [-6.371, -2.124, -2.952], [-2.124, -2.124, -2.952], [-8.495, -6.372, -1.5], [-8.495, -2.124, -1.5], [-4.247, -6.372, -1.5], [-4.247, -2.124, -1.5], [-8.495, 2.124, -1.5], [-8.495, -4.248, -0.047], [-8.495, 0.0, -0.047], [-4.247, -4.248, -0.047], [-4.247, 0.0, -0.047], [0.0, 0.0, -0.047], [-10.618, -4.248, 1.5], [-10.618, 0.0, 1.5], [-6.371, -4.248, 1.5], [-6.371, 0.0, 1.5], [-2.124, 0.0, 1.5], [-6.371, 2.124, 3.048], [-10.618, -2.124, 3.048], [-6.371, -6.372, 3.048], [-6.371, -2.124, 3.048], [-2.124, -2.124, 3.048], [-8.495, -6.372, 4.501], [-8.495, -2.124, 4.501], [-4.247, -6.372, 4.501], [-4.247, -2.124, 4.501], [-8.495, 2.124, 4.501], [-8.495, -4.248, 5.954], [-8.495, 0.0, 5.954], [-4.247, -4.248, 5.954], [-4.247, 0.0, 5.954], [0.0, 0.0, 5.954], [-10.618, -4.248, 7.501], [-10.618, 0.0, 7.501], [-6.371, -4.248, 7.501], [-6.371, 0.0, 7.501], [-2.124, 0.0, 7.501], [-6.437, 2.11, 8.974], [-10.646, -2.164, 9.057], [-6.281, -6.343, 9.066], [-6.369, -2.119, 9.105], [-2.165, -2.104, 8.966], [-4.253, 2.077, 10.446], [-8.549, -2.072, 10.602], [-8.613, 2.168, 10.562], [-4.116, -2.214, 10.645], [-4.207, -6.195, 10.757], [-10.278, 0.012, 11.88], [-3.626, 0.004, 11.962], [-0.701, 0.104, 12.021], [-5.326, -4.069, 12.169], [-8.251, -4.199, 12.158], [-6.405, 2.158, 12.372], [-6.842, -1.091, 12.682], [-11.983, -4.56, 14.399], [-5.059, 0.432, 14.493], [-2.62, -2.939, 14.557], [-8.667, -2.055, 14.6], [-5.99, -5.491, 14.71], [-2.155, 0.043, 15.58], [-8.928, -4.989, 15.65], [-5.546, -2.507, 15.694], [-3.046, -5.908, 15.725], [-8.115, 0.929, 15.765], [-11.92, -4.633, 16.932], [-2.584, -2.932, 16.932], [-8.505, -2.017, 16.968], [-5.122, 0.537, 16.965], [-5.966, -5.486, 17.045], [-3.852, -1.19, 18.047], [-7.266, -3.765, 18.076], [-9.816, -0.366, 18.081], [-4.705, -7.209, 18.096], [-6.403, 2.201, 18.109], [-7.692, -6.741, 19.3], [-6.818, -0.773, 19.272], [-10.232, -3.341, 19.271], [-0.885, -1.64, 19.263], [-4.278, -4.178, 19.282], [-6.411, 2.192, 20.491], [-9.802, -0.361, 20.458], [-4.711, -7.162, 20.468], [-3.852, -1.216, 20.444], [-7.259, -3.754, 20.452], [-8.959, -5.026, 21.628], [-8.11, 0.915, 21.626], [-3.008, -5.885, 21.617], [-2.16, 0.053, 21.623], [-5.557, -2.479, 21.615], [-11.932, -4.603, 22.814], [-2.587, -2.906, 22.802], [-5.984, -5.453, 22.804], [-5.132, 0.49, 22.81], [-8.529, -2.055, 22.803], [-8.954, -5.028, 23.995], [-8.108, 0.916, 23.995], [-3.007, -5.876, 23.988], [-2.161, 0.066, 23.993], [-5.559, -2.481, 23.988], [-10.231, -3.328, 25.149], [-0.893, -1.637, 25.153], [-4.288, -4.183, 25.145], [-7.683, -6.73, 25.15], [-6.836, -0.784, 25.152], [-7.262, -3.751, 26.331], [-6.411, 2.193, 26.338], [-9.809, -0.356, 26.338], [-4.71, -7.155, 26.331], [-3.865, -1.205, 26.336], [-10.236, -3.331, 27.518], [-0.888, -1.63, 27.524], [-4.278, -4.176, 27.513], [-7.691, -6.737, 27.519], [-6.844, -0.766, 27.524], [-8.538, -2.05, 28.683], [-11.936, -4.603, 28.68], [-2.582, -2.902, 28.689], [-5.988, -5.453, 28.652], [-5.141, 0.493, 28.697], [-3.001, -5.868, 29.843], [-2.169, 0.07, 29.856], [-5.556, -2.469, 29.823], [-8.98, -5.041, 29.846], [-8.098, 0.935, 29.881]]}, "structure_relaxed_in_r2scan": {"lattice_angstrom": [[-8.495, 4.248, 0.0], [-4.247, -8.496, 0.0], [3.639, -1.646, 48.925]], "species": ["Si", "Si", "Si", "Si", "Si", "Si", "Si", "Si", "Si", "Si", "La", "La", "La", "La", "La", "P", "P", "P", "P", "As", "In", "In", "In", "In", "In", "La", "As", "As", "As", "As", "As", "In", "In", "In", "In", "In", "P", "P", "P", "P", "P", "In", "In", "In", "In", "In", "As", "As", "As", "As", "As", "In", "In", "In", "In", "In", "P", "P", "P", "P", "P", "In", "In", "In", "In", "In", "As", "As", "As", "As", "As", "In", "In", "In", "In", "In", "P", "P", "P", "P", "P", "In", "In", "In", "In", "In", "As", "As", "As", "As", "As", "In", "In", "In", "In", "In", "P", "P", "P", "P", "P", "La", "In", "In", "In", "In", "La", "In", "As", "As", "As", "As", "As", "La", "La", "La", "La", "La", "Si", "Si", "Si", "Si", "Si", "Si", "Si", "Si", "Si", "Si", "La", "La", "La", "La", "La", "Si", "Si", "Si", "Si", "Si", "Si", "Si", "Si", "Si", "Si", "La", "La", "La", "La", "La", "Si", "Si", "Si", "Si", "Si", "Si", "Si", "Si", "Si", "Si", "La", "La", "La", "La", "La", "Si", "Si", "Si", "Si", "Si", "Si", "Si", "Si", "Si", "Si", "La", "La", "La", "La", "La"], "cartesian_positions_angstrom": [[-9.605, -3.82, -17.822], [-3.688, -4.63, -17.761], [-6.213, -1.28, -17.812], [-2.763, 1.265, -17.815], [-8.767, 2.13, -17.738], [-10.875, -2.114, -16.743], [-8.323, -5.54, -16.786], [-4.961, -2.917, -16.614], [-7.505, 0.389, -16.66], [-1.51, -0.422, -16.597], [-4.517, 0.033, -15.408], [-7.014, 3.396, -15.342], [-1.944, -3.457, -15.328], [-5.34, -5.949, -15.338], [-7.891, -2.565, -15.301], [-10.855, -2.153, -14.542], [-8.298, -5.457, -14.54], [-7.419, 0.443, -14.415], [-4.87, -3.109, -14.35], [-1.578, -0.524, -14.203], [-4.26, -5.123, -12.193], [-8.404, -0.987, -12.15], [-4.286, 1.406, -12.272], [-8.386, -4.096, -11.948], [-4.387, -7.974, -12.013], [-4.188, -1.829, -11.766], [-10.581, 0.034, -10.765], [-10.679, -4.207, -10.543], [-6.36, -0.016, -10.609], [-6.175, -4.132, -10.449], [-2.265, 0.063, -10.471], [-6.387, 2.125, -9.006], [-10.643, -2.052, -9.004], [-6.369, -6.295, -8.922], [-6.386, -2.021, -8.882], [-2.077, -2.132, -8.947], [-8.495, -6.372, -7.501], [-8.495, -2.124, -7.501], [-4.247, -6.372, -7.501], [-4.247, -2.124, -7.501], [-8.495, 2.124, -7.501], [-8.495, -4.248, -6.048], [-8.495, 0.0, -6.048], [-4.247, -4.248, -6.048], [-4.247, 0.0, -6.048], [0.0, 0.0, -6.048], [-10.618, -4.248, -4.501], [-10.618, 0.0, -4.501], [-6.371, -4.248, -4.501], [-6.371, 0.0, -4.501], [-2.124, 0.0, -4.501], [-6.371, 2.124, -2.952], [-10.618, -2.124, -2.952], [-6.371, -6.372, -2.952], [-6.371, -2.124, -2.952], [-2.124, -2.124, -2.952], [-8.495, -6.372, -1.5], [-8.495, -2.124, -1.5], [-4.247, -6.372, -1.5], [-4.247, -2.124, -1.5], [-8.495, 2.124, -1.5], [-8.495, -4.248, -0.047], [-8.495, 0.0, -0.047], [-4.247, -4.248, -0.047], [-4.247, 0.0, -0.047], [0.0, 0.0, -0.047], [-10.618, -4.248, 1.5], [-10.618, 0.0, 1.5], [-6.371, -4.248, 1.5], [-6.371, 0.0, 1.5], [-2.124, 0.0, 1.5], [-6.371, 2.124, 3.048], [-10.618, -2.124, 3.048], [-6.371, -6.372, 3.048], [-6.371, -2.124, 3.048], [-2.124, -2.124, 3.048], [-8.495, -6.372, 4.501], [-8.495, -2.124, 4.501], [-4.247, -6.372, 4.501], [-4.247, -2.124, 4.501], [-8.495, 2.124, 4.501], [-8.495, -4.248, 5.954], [-8.495, 0.0, 5.954], [-4.247, -4.248, 5.954], [-4.247, 0.0, 5.954], [0.0, 0.0, 5.954], [-10.618, -4.248, 7.501], [-10.618, 0.0, 7.501], [-6.371, -4.248, 7.501], [-6.371, 0.0, 7.501], [-2.124, 0.0, 7.501], [-6.404, 2.11, 8.971], [-10.643, -2.17, 9.089], [-6.28, -6.334, 9.101], [-6.334, -2.123, 9.109], [-2.144, -2.108, 8.966], [-4.256, 2.114, 10.446], [-8.492, -2.109, 10.586], [-8.57, 2.189, 10.505], [-4.123, -2.199, 10.574], [-4.218, -6.15, 10.734], [-10.081, -0.007, 11.857], [-3.65, -0.017, 11.926], [-0.712, 0.144, 11.984], [-5.239, -3.982, 12.223], [-8.152, -4.214, 12.218], [-6.398, 2.211, 12.371], [-6.826, -0.99, 12.721], [-12.054, -4.544, 14.364], [-5.047, 0.44, 14.514], [-2.694, -3.012, 14.471], [-8.628, -2.05, 14.599], [-6.036, -5.51, 14.699], [-2.16, 0.015, 15.577], [-8.969, -4.991, 15.648], [-5.571, -2.513, 15.662], [-3.068, -5.934, 15.684], [-8.112, 0.922, 15.726], [-11.887, -4.667, 16.977], [-2.581, -2.924, 16.884], [-8.545, -2.031, 16.97], [-5.188, 0.536, 16.992], [-5.999, -5.512, 17.033], [-3.863, -1.204, 18.012], [-7.279, -3.755, 18.068], [-9.844, -0.361, 18.067], [-4.689, -7.229, 18.088], [-6.411, 2.199, 18.179], [-7.7, -6.755, 19.321], [-6.845, -0.786, 19.301], [-10.232, -3.344, 19.305], [-0.896, -1.65, 19.288], [-4.288, -4.178, 19.266], [-6.421, 2.18, 20.535], [-9.812, -0.368, 20.448], [-4.72, -7.166, 20.456], [-3.877, -1.219, 20.42], [-7.247, -3.764, 20.439], [-8.949, -5.025, 21.679], [-8.133, 0.905, 21.686], [-3.017, -5.881, 21.646], [-2.173, 0.042, 21.642], [-5.556, -2.484, 21.642], [-11.937, -4.605, 22.838], [-2.598, -2.91, 22.814], [-5.983, -5.458, 22.828], [-5.132, 0.476, 22.859], [-8.532, -2.066, 22.827], [-8.959, -5.043, 24.032], [-8.098, 0.91, 24.036], [-3.009, -5.883, 24.01], [-2.169, 0.068, 24.004], [-5.571, -2.487, 24.011], [-10.23, -3.333, 25.213], [-0.902, -1.63, 25.181], [-4.29, -4.181, 25.198], [-7.675, -6.734, 25.213], [-6.829, -0.802, 25.226], [-7.256, -3.756, 26.39], [-6.405, 2.18, 26.421], [-9.803, -0.367, 26.384], [-4.709, -7.152, 26.372], [-3.868, -1.21, 26.383], [-10.222, -3.334, 27.567], [-0.883, -1.643, 27.532], [-4.272, -4.18, 27.55], [-7.699, -6.74, 27.577], [-6.83, -0.772, 27.589], [-8.517, -2.059, 28.792], [-11.939, -4.612, 28.742], [-2.582, -2.909, 28.736], [-5.978, -5.461, 28.75], [-5.132, 0.482, 28.806], [-2.989, -5.869, 29.923], [-2.169, 0.054, 29.908], [-5.54, -2.48, 29.92], [-8.954, -5.048, 29.948], [-8.104, 0.921, 29.96]]}}], "notes_on_the_results": {"notes": ["in cells 1 and 2 the two interfaces together are rich in the semiconductor's anions, as the search could choose among a face's endings and add atoms; a real contact with fewer to draw on could have another barrier", "at electron barriers under 0.10 eV the Fermi level is inside r²SCAN's own conduction band, whose electrons may hold the barrier up", "in all of its cells the two crystals have mixed, so the interface isn't abrupt: the barrier there is that of the mixed layer found, and not of the contact's own crystal and face, and the interface energy includes the heat of that reaction, as far as this thin cell and short search let it go", "the search could add or remove atoms at the chemical potentials given, as if from a reservoir, and the interface energy includes what that gained; had the two crystals been their only source, with pure elements left over or the alloy's proportions shifted, the same cells would give 0.54 J/m², or less if those elements reacted in turn", "along (001) this ordered alloy is a stack of pure planes, and the search tried only three of each face's four endings, so which parent compound's layer meets the contact, and a surplus of up to a plane, may come from that limit or from only a slight preference"]}, "run_times": ["structure search with the learned potential PET-MAD, 2 runs (66 to 178 atoms): 348 to 858 s each on 16 vCPUs (AMD EPYC).", "r²SCAN relaxation in our DFT code, 2 runs (66 to 178 atoms): 37 to 337 s each on 16 vCPUs (AMD EPYC).", "r²SCAN single point in our DFT code (66 atoms): 117 s on 16 vCPUs (AMD EPYC).", "r²SCAN single point in our DFT code (178 atoms): 374 s on 60 vCPUs (Intel Xeon)."]}